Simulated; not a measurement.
{"formula": "TiFeIrGa", "space_group": "F-43m", "property": "relaxed structure and formation energy", "method": {"name": "r²SCAN", "program": "dft", "known_error": "On alloys and other crystals with few anions or none in our tests, it missed measured formation enthalpies by 0.05 eV per atom and volumes by 1.5% on average. Its competing phases and elements may have used one too. Put on one zero, their energies agreed within 0.13 meV per atom in nine of ten, but about one magnetic run in fifty ended in another state."}, "notes": ["A learned potential took the relaxation's first steps, and DFT finished it. No distortion of lower symmetry was looked for, except any that an order of spins or orbitals brings, so the crystal may be unstable against one.", "The values with spin–orbit coupling rest on a further run, with no atom moved and the spins started along c. All the others leave it out.", "The hull is built from a list of measured and predicted phases of these elements, in the same method. Most of those were relaxed by a learned potential and then loosely by DFT, which in a few left the potential's cell as it was.", "In our tests the cohesive energies of 22 transition metals missed by 0.4 eV per atom on average, and a compound carries its elements' errors in proportion.", "Our list of phases has no other structure of this formula, so none was compared.", "r²SCAN puts the magnetic metals Cr, Fe and Co too low in energy beside many of their compounds, so one that has been made can seem unstable, most of all where that element is among its competing phases. In our tests, the formation energies of CoSb, Co₂P, Zr₂Co, HfCo₂, FeGe, FeSi and Cr₃Si lay about 0.1 to 0.2 eV per atom above measured ones, but those of Pt's alloys with Cr or Fe (CrPt₃, FePt, FePt₃ and Fe₃Pt) lay about as far below.", "Its gap is called direct or indirect in the zone of the magnetic cell, which is twice as large as the crystal's primitive cell and folds its bands.", "Its two gaps alone don't show whether spin–orbit coupling has inverted the bands.", "r²SCAN can choose the wrong magnetic order, or give one to a crystal that really has none."], "caution": "Some of these results are doubtful; see the notes after them.", "values": {"formation_energy_eV_per_atom": -0.603, "energy_above_hull_meV_per_atom": 46, "cohesive_energy_eV_per_atom": 5.43, "band_gap_eV": 0.15, "gap_is_direct": false, "least_direct_gap_eV": 0.18, "density_g_per_cm3": 11.43, "volume_Å3_per_atom": 13.29, "magnetic_order": "antiferromagnetic", "kind_of_order_is_decided_in_this_method": true, "net_moment_μB_per_formula_unit": 0.0, "formation_energy_with_spin_orbit_eV_per_atom": -0.596, "band_gap_with_spin_orbit_eV": 0.13, "dimensions_of_bonding": 3, "is_polar": false, "nearest_neighbours_Å": {"Fe–Ga": 2.58, "Ti–Fe": 2.58, "Ti–Ir": 2.58}, "neighbours": {"Ti": "4 Fe at 2.58 Å, 4 Ir at 2.58 Å and 6 Ga at 2.98 Å", "Fe": "4 Ti at 2.58 Å, 4 Ga at 2.58 Å and 6 Ir at 2.98 Å", "Ir": "4 Ti at 2.58 Å, 4 Ga at 2.58 Å and 6 Fe at 2.98 Å", "Ga": "4 Fe at 2.58 Å, 4 Ir at 2.58 Å and 6 Ti at 2.98 Å"}, "lowest_mixture_of_other_formulas": [{"formula": "TiIrGa", "space_group": "P-62m", "share_of_atoms": 0.75, "formation_energy_eV_per_atom": -0.865, "structure_is_from": "Alexandria"}, {"formula": "Fe", "share_of_atoms": 0.25}], "energy_above_that_mixture_meV_per_atom": 46}, "structure": {"cell": {"a": 5.968}, "sites": [["Ti", "4a", 0, 0, 0], ["Fe", "4c", 0.25, 0.25, 0.25], ["Ir", "4d", 0.75, 0.75, 0.75], ["Ga", "4b", 0.5, 0.5, 0.5]], "relaxed_in": "r²SCAN", "before_relaxation": {"source": "a calculated one from the Alexandria database", "space_group": "F-43m", "cell": {"a": 6.001}, "sites": [["Ti", "4a", 0, 0, 0], ["Fe", "4c", 0.25, 0.25, 0.25], ["Ir", "4d", 0.75, 0.75, 0.75], ["Ga", "4b", 0.5, 0.5, 0.5]]}}, "notes_on_the_results": {"notes": ["The formation energy is relative to ω-Ti (lower in r²SCAN than its usual form), ferromagnetic bcc Fe, fcc Ir and α-Ga.", "Calculated moments can open a gap as narrow as this crystal's in one that is really a metal, as r²SCAN's do in TaSe₂, though a real gap may also be wider."]}, "run_times": {"relaxation_and_ground_state": ["The learned potential PET-OMat, first guess at the structure, which DFT may not use (4 atoms): 9 s on 4 vCPUs (Intel Xeon).", "r²SCAN single point, 8 runs: from 5 s (4 atoms, 6×6×6 k-mesh, light settings) to 21 s (8 atoms, 392 k-points, spin-polarised) on 4 vCPUs (AMD EPYC), summing to 83 s.", "r²SCAN relaxation, 4 runs (4 atoms): from 7 s (7×7×7 k-mesh, 4 steps) to 23 s (9×9×9 k-mesh, spin-polarised, 8 steps) on 4 vCPUs (AMD EPYC), summing to 60 s.", "r²SCAN relaxation, 2 runs (8 atoms, spin-polarised): 18 s (294 k-points, 6 steps) and 20 s (338 k-points, 7 steps) on 16 vCPUs (AMD EPYC).", "r²SCAN single point, 2 runs (spin-polarised, light settings): 7 s (4 atoms, 8×8×8 k-mesh) and 32 s (8 atoms, 256 k-points) on 4 vCPUs (AMD EPYC).", "r²SCAN single point with band energies (8 atoms, 392 k-points, bands at 150 k-points, spin-polarised): 16 s on 16 vCPUs (AMD EPYC).", "r²SCAN single point with band energies, 3 runs (8 atoms, spin-polarised): from 12 s (108 k-points, bands at 9 k-points) to 31 s (392 k-points, bands at 39 k-points) on 4 vCPUs (AMD EPYC), summing to 73 s.", "r²SCAN+SOC single point with band energies (8 atoms, 108 k-points, bands at 9 k-points): 2.8 min on 4 vCPUs (AMD EPYC).", "r²SCAN+SOC single point with band energies (8 atoms, 108 k-points, with a search for the band edges over many further k-points): 2.8 min on 16 vCPUs (AMD EPYC).", "Together these used 88 vCPU-minutes."]}}